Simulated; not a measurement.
{"formula": "Ba4Ag3Sn", "space_group": "Pmm2", "property": "relaxed structure and formation energy", "method": {"name": "r²SCAN", "program": "dft", "known_error": "On alloys and other crystals with few anions or none in our tests, it missed measured formation enthalpies by 0.05 eV per atom and volumes by 1.5% on average. Its competing phases and elements may have used any of our builds. Put on one zero, their energies agreed within 0.13 meV per atom in nine of ten, but about one magnetic run in fifty ended in another state."}, "notes": ["A learned potential took the relaxation's first steps, and DFT finished it. No distortion of lower symmetry was looked for, except any that an order of spins or orbitals brings, so the crystal may be unstable against one.", "The values with spin–orbit coupling rest on a further run, with no atom moved. All the others leave it out.", "The hull is built from a list of measured and predicted phases of these elements, in the same method. Most of those were relaxed by a learned potential and then loosely by DFT, which in a few left the potential's cell as it was.", "In our tests the cohesive energies of 22 transition metals missed by 0.4 eV per atom on average, and a compound carries its elements' errors in proportion.", "The states at the Fermi level are averaged over about 0.1 eV.", "A label such as Ba1 counts that element's sites, in the structure's order.", "The formation energy is relative to bcc Ba, fcc Ag and grey Sn.", "Our list of phases has no other structure of this formula, so none was compared.", "r²SCAN puts grey tin, the reference for Sn, about 0.1 eV per atom too far below white tin, the metal (against the real difference in Mehl et al., arXiv:2010.07168). So a metal's formation energy can be about 0.1 eV too high for each Sn atom, as our fit to measured intermetallics also finds, with a wide scatter. That changes its energy above the hull only where elemental Sn is a competing phase."], "values": {"formation_energy_eV_per_atom": -0.388, "energy_above_hull_meV_per_atom": 76, "cohesive_energy_eV_per_atom": 2.89, "band_gap_eV": 0.0, "states_at_fermi_level_per_eV_per_atom": 0.65, "unenhanced_sommerfeld_coefficient_mJ_per_K2_per_mol_of_atoms": 1.54, "density_g_per_cm3": 5.49, "volume_Å3_per_atom": 37.47, "magnetic_order": "none", "formation_energy_with_spin_orbit_eV_per_atom": -0.389, "band_gap_with_spin_orbit_eV": 0.0, "states_at_fermi_level_with_spin_orbit_per_eV_per_atom": 0.66, "dimensions_of_bonding": 3, "is_polar": true, "nearest_neighbours_Å": {"Ag–Ag": 2.9, "Ag–Sn": 2.94, "Ba–Ag": 3.46, "Ba–Sn": 3.52}, "neighbours": {"Ba1": "3 Ag (2 at 3.48 and 1 at 3.69 Å), 4 Sn at 3.62 Å and 6 Ba (2 at 4.21 and 4 at 4.43 Å)", "Ba2": "2 Sn at 3.52 Å, 5 Ag at 3.63 Å and 6 Ba (2 at 4.21 and 4 at 4.42 Å)", "Ba3": "7 Ag (2 at 3.46, 4 at 3.63 and 1 at 3.65 Å) and 6 Ba (2 at 4.21 and 4 at 4.42 Å)", "Ba4": "6 Ag (2 at 3.49 and 4 at 3.64 Å), 1 Sn at 3.59 Å and 6 Ba (2 at 4.21 and 4 at 4.43 Å)", "Ag1 and Ag2": "2 Ag at 2.90 Å (118° apart) and 7 Ba at 3.46 to 3.69 Å", "Ag3": "2 Sn at 2.94 Å (116° apart) and 7 Ba (2 at 3.48, 4 at 3.63 and 1 at 3.65 Å)", "Sn": "2 Ag at 2.94 Å (116° apart) and 7 Ba (2 at 3.52, 1 at 3.59 and 4 at 3.62 Å)"}, "lowest_mixture_of_other_formulas": [{"formula": "BaAg2", "space_group": "P6/mmm", "share_of_atoms": 0.375, "formation_energy_eV_per_atom": -0.291, "structure_is_from": "the Materials Project"}, {"formula": "Ba2Sn", "space_group": "Pnma", "share_of_atoms": 0.375, "formation_energy_eV_per_atom": -0.769, "structure_is_from": "the Materials Project"}, {"formula": "BaAg", "space_group": "Pnma", "share_of_atoms": 0.25, "formation_energy_eV_per_atom": -0.267, "structure_is_from": "the Materials Project"}], "energy_above_that_mixture_meV_per_atom": 76}, "structure": {"cell": {"a": 4.938, "b": 4.976, "c": 12.199}, "sites": [["Ba", "1a", 0, 0, 0], ["Ba", "1b", 0, 0.5, 0.2786], ["Ba", "1c", 0.5, 0, 0.4995], ["Ba", "1d", 0.5, 0.5, 0.7783], ["Ag", "1a", 0, 0, 0.6978], ["Ag", "1b", 0, 0.5, 0.5764], ["Ag", "1c", 0.5, 0, 0.2005], ["Sn", "1d", 0.5, 0.5, 0.0727]], "relaxed_in": "r²SCAN", "before_relaxation": {"source": "a calculated one from the Alexandria database", "space_group": "Pmm2", "cell": {"a": 4.954, "b": 4.983, "c": 12.354}, "sites": [["Ba", "1a", 0, 0, 0], ["Ba", "1b", 0, 0.5, 0.2786], ["Ba", "1c", 0.5, 0, 0.4995], ["Ba", "1d", 0.5, 0.5, 0.7789], ["Ag", "1a", 0, 0, 0.7016], ["Ag", "1b", 0, 0.5, 0.5736], ["Ag", "1c", 0.5, 0, 0.2029], ["Sn", "1d", 0.5, 0.5, 0.0718]]}}, "notes_on_the_results": {"notes": ["The BaAg₂ in the mixture lies 7 meV per atom below a measured form, which is in space group Imma (COD 2009180).", "No lower state came from starting with parallel or opposed spins. The relaxation ended with a net 0.18 μB in its cell of 8 atoms, which counts as only a trace, so the final run had no spin."]}, "run_times": {"relaxation_and_ground_state": ["The learned potential PET-MAD, first guess at the structure, which DFT may not use (8 atoms): 11 s on 4 vCPUs (Intel Xeon).", "r²SCAN single point, 9 runs (8 atoms): from 13 s (100 k-points, light settings) to 50 s (100 k-points, spin-polarised, light settings) on 4 vCPUs, summing to 4.7 min.", "r²SCAN single point, 2 runs (16 atoms, spin-polarised, light settings): 23 s (50 k-points) and 39 s (75 k-points) on 16 vCPUs (AMD EPYC).", "r²SCAN relaxation, 2 runs (8 atoms): 27 s (294 k-points, 4 steps) and 46 s (128 k-points, spin-polarised, 6 steps) on 16 vCPUs (AMD EPYC).", "r²SCAN single point with band energies (8 atoms, 168 k-points, bands at 158 k-points): 14 s on 16 vCPUs (AMD EPYC).", "r²SCAN single point with density of states (8 atoms, 64 k-points, 512-point k-mesh for the density of states): 34 s on 4 vCPUs (AMD EPYC).", "r²SCAN+SOC single point with density of states (8 atoms, 64 k-points, 512-point k-mesh for the density of states): 36 s on 16 vCPUs (AMD EPYC).", "Together these used 71 vCPU-minutes."]}}